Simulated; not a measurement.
{"material": "amorphous Al₀.₇Ge₀.₃O₁.₆₅ on Ge", "family": "amorphous insulators on silicon, germanium and other cubic channels", "design": {"channel": "Ge", "host": "Al", "guest": "Ge", "share": 0.3, "nitrogen": 0}, "what": "one cell of amorphous Al₀.₇Ge₀.₃O₁.₆₅", "formula": "Al32Ge14O76", "method": "Quenched from the melt with the learned potential PET-MAD, which also gave the vibrations, and relaxed with its cell in r²SCAN (our DFT code). The gap with vibrations is from one snapshot, so its difference from the gap at rest is noisy. A gap is at Γ. It passes over one filled level for every 20 anions, and up to as many empty ones that are spread over fewer than ten atoms. Our DFT code is version 0.2.0, and VASP is version 6.6.1, in our patched build r10. PET-MAD gives forces in two ways, as the gradient of its energy and by a quicker direct prediction, which needn't agree with it. This cell was quenched with the gradient, and the glasses in the method's own check against measurements with the direct forces. The optical permittivity is from r²SCAN in VASP.", "check_against_measurements": {"summary": "This method failed its check, against internal photoemission from one group on 12 channels and photoemission from seven groups on silicon. Between channels, a change in the insulator's conduction edge over the channel's valence edge was 0.68 eV off (root mean square), where 0.5 was allowed and predicting no change gives 0.70. A change of insulator was 0.69 eV off for electrons, against 0.64, and 0.87 for holes, against 0.92. Without silica, both were about twice as far off as predicting no change. Against internal photoemission, the conduction edges of insulators other than silica lay 0.5 eV too low on silicon, on average, and 0.5 eV too high on germanium. Barriers for holes were 0.7 eV too high on average, and Al₂O₃'s and HfO₂'s on silicon 0.9 to 2.3 eV too high. Nine of the alloy channels weren't compared, SiGe among them. The channel's gap, which the barrier for electrons subtracts, is unchecked, as are the density, the permittivity and the bonds.", "properties": {}}, "caveats": ["By our own rule, a cell is partly crystallised if its cations' strongest Bragg peak is over half a perfect crystal's. Glassy ones have 0.15 to 0.4 of it, and some lie between.", "The hybrid's gaps of these glasses can miss those of real films by about 2 eV either way. Silica's is 9.9 eV against a measured 8.9 (Afanas'ev and Stesmans, 2000)."], "quench_ps": 13.8, "partly_crystallised": false, "density_g_cm3": 2.945, "optical_permittivity_zz": 2.468, "gap_ev": {"r2scan": 3.782, "hse06": 4.926, "dielectric_dependent_pbe0": 7.266, "dielectric_dependent_pbe0_with_vibrations": 6.927}, "cations": {"Al": {"anions_around": 4.281, "median_bond_angstrom": 1.802}, "Ge": {"anions_around": 4.0, "median_bond_angstrom": 1.747}}, "largest_force_left_ev_angstrom": 0.027, "structure_from_learned_potential": {"lattice_angstrom": [[12.068, 0.0, 0.0], [0.0, 12.068, 0.0], [0.0, 0.0, 12.068]], "sites_fractional": [["Al", 0.6062, 0.8139, 0.0947], ["Al", 0.7635, 0.2367, 0.5791], ["O", 0.4321, 0.2043, 0.6371], ["Al", 0.4997, 0.299, 0.5589], ["O", 0.8224, 0.1819, 0.6965], ["O", 0.0901, 0.7177, 0.9532], ["O", 0.8702, 0.3503, 0.2691], ["Ge", 0.1518, 0.8066, 0.6235], ["Ge", 0.4883, 0.0864, 0.697], ["O", 0.5767, 0.3255, 0.8282], ["Al", 0.4387, 0.5044, 0.2334], ["O", 0.5171, 0.5539, 0.7549], ["Al", 0.4081, 0.7175, 0.4171], ["O", 0.1471, 0.6285, 0.1976], ["O", 0.451, 0.8717, 0.4375], ["O", 0.9445, 0.515, 0.4104], ["Al", 0.7127, 0.9956, 0.5926], ["Ge", 0.7923, 0.6302, 0.6879], ["O", 0.6698, 0.9532, 0.3439], ["Ge", 0.1598, 0.5399, 0.6658], ["O", 0.6443, 0.317, 0.5908], ["O", 0.878, 0.6793, 0.5874], ["O", 0.1187, 0.3942, 0.256], ["O", 0.6753, 0.54, 0.9302], ["O", 0.486, 0.4927, 0.9793], ["Ge", 0.9308, 0.9442, 0.5917], ["O", 0.0707, 0.9714, 0.9032], ["O", 0.0556, 0.3293, 0.9381], ["Al", 0.3806, 0.3931, 0.0207], ["O", 0.5632, 0.7414, 0.9691], ["O", 0.8222, 0.3697, 0.9268], ["Al", 0.1545, 0.2606, 0.3124], ["Al", 0.8443, 0.4055, 0.3954], ["O", 0.6584, 0.9461, 0.0792], ["O", 0.1767, 0.8216, 0.7655], ["Al", 0.7213, 0.8313, 0.4245], ["O", 0.3202, 0.0887, 0.4562], ["O", 0.7331, 0.7333, 0.7764], ["Al", 0.8266, 0.2312, 0.2107], ["Al", 0.0895, 0.4538, 0.3967], ["O", 0.924, 0.5908, 0.9869], ["O", 0.1342, 0.666, 0.6001], ["O", 0.4416, 0.6898, 0.5577], ["Al", 0.5947, 0.7768, 0.8322], ["O", 0.4611, 0.6023, 0.3433], ["Al", 0.348, 0.9608, 0.5072], ["O", 0.2004, 0.5406, 0.3999], ["Ge", 0.3933, 0.1605, 0.3561], ["O", 0.6949, 0.4192, 0.4061], ["O", 0.8478, 0.7535, 0.3748], ["O", 0.6278, 0.7309, 0.3801], ["O", 0.0042, 0.926, 0.3207], ["O", 0.2793, 0.401, 0.9226], ["Al", 0.605, 0.3207, 0.3234], ["O", 0.9871, 0.0014, 0.1071], ["Al", 0.5685, 0.6832, 0.2571], ["O", 0.8825, 0.2055, 0.0784], ["O", 0.533, 0.3987, 0.2342], ["O", 0.0121, 0.0492, 0.6508], ["Al", 0.1852, 0.4882, 0.1667], ["Al", 0.7332, 0.0848, 0.3544], ["Al", 0.5083, 0.8262, 0.5991], ["O", 0.7002, 0.5475, 0.6223], ["Al", 0.989, 0.6339, 0.8603], ["O", 0.6602, 0.1433, 0.9503], ["Ge", 0.9626, 0.7926, 0.2864], ["Al", 0.8115, 0.861, 0.8142], ["O", 0.4365, 0.968, 0.6257], ["O", 0.0477, 0.7129, 0.3796], ["O", 0.8218, 0.9403, 0.6923], ["O", 0.4631, 0.1051, 0.8398], ["O", 0.9463, 0.1523, 0.881], ["O", 0.9454, 0.7809, 0.8192], ["O", 0.8625, 0.1026, 0.2811], ["O", 0.4909, 0.4495, 0.553], ["O", 0.7258, 0.1221, 0.4955], ["O", 0.0908, 0.1432, 0.2655], ["O", 0.2983, 0.2499, 0.299], ["O", 0.4902, 0.6094, 0.1488], ["O", 0.5022, 0.2545, 0.4161], ["O", 0.2871, 0.755, 0.3555], ["Al", 0.6384, 0.4556, 0.5379], ["O", 0.6656, 0.9061, 0.8507], ["Ge", 0.5321, 0.2112, 0.9136], ["Ge", 0.5592, 0.4658, 0.8568], ["Ge", 0.9578, 0.1593, 0.7317], ["O", 0.2985, 0.5156, 0.6709], ["O", 0.0717, 0.4616, 0.5824], ["Ge", 0.9265, 0.2816, 0.9637], ["Ge", 0.9938, 0.0455, 0.2406], ["O", 0.4997, 0.7879, 0.7348], ["O", 0.8723, 0.5608, 0.7896], ["O", 0.6288, 0.0706, 0.6824], ["O", 0.4737, 0.0625, 0.2878], ["O", 0.0207, 0.8392, 0.5702], ["O", 0.1157, 0.515, 0.0408], ["O", 0.6909, 0.2092, 0.2773], ["O", 0.0422, 0.2659, 0.6923], ["O", 0.4553, 0.2667, 0.0187], ["Al", 0.5808, 0.6069, 0.0372], ["Al", 0.1819, 0.6664, 0.3356], ["O", 0.0897, 0.3091, 0.4399], ["O", 0.2435, 0.8777, 0.5484], ["Ge", 0.0788, 0.8365, 0.8692], ["O", 0.8731, 0.323, 0.5198], ["Al", 0.819, 0.5115, 0.9232], ["O", 0.8294, 0.9461, 0.4881], ["Al", 0.9345, 0.6566, 0.4585], ["Al", 0.0184, 0.3276, 0.5663], ["Al", 0.5241, 0.9296, 0.3148], ["Al", 0.0459, 0.6452, 0.0813], ["O", 0.1, 0.5398, 0.8065], ["O", 0.5189, 0.8257, 0.2125], ["O", 0.6466, 0.867, 0.5559], ["O", 0.838, 0.9646, 0.928], ["O", 0.6716, 0.6882, 0.1386], ["Al", 0.9607, 0.033, 0.973], ["Ge", 0.6942, 0.0043, 0.9554], ["O", 0.3263, 0.4517, 0.1502], ["Al", 0.4307, 0.5619, 0.636], ["Al", 0.1449, 0.4399, 0.9199], ["O", 0.9618, 0.7435, 0.1544]]}, "structure_after_r2scan": {"lattice_angstrom": [[12.063, 0.111, 0.182], [0.111, 11.927, -0.351], [0.182, -0.351, 12.15]], "sites_fractional": [["Al", 0.592, 0.8273, 0.0906], ["Al", 0.7665, 0.237, 0.57], ["O", 0.4362, 0.2158, 0.65], ["Al", 0.5044, 0.3016, 0.5663], ["O", 0.8297, 0.16, 0.667], ["O", 0.0807, 0.724, 0.9619], ["O", 0.8744, 0.3373, 0.2626], ["Ge", 0.156, 0.8051, 0.6293], ["Ge", 0.4935, 0.0964, 0.7022], ["O", 0.5795, 0.3312, 0.8254], ["Al", 0.4442, 0.4962, 0.2326], ["O", 0.5344, 0.5583, 0.7421], ["Al", 0.4031, 0.7235, 0.4201], ["O", 0.1525, 0.6536, 0.1918], ["O", 0.4512, 0.8731, 0.4408], ["O", 0.9465, 0.5074, 0.4105], ["Al", 0.7243, 0.004, 0.5965], ["Ge", 0.797, 0.6263, 0.6903], ["O", 0.6718, 0.9434, 0.3417], ["Ge", 0.1683, 0.5424, 0.6684], ["O", 0.6494, 0.3244, 0.5961], ["O", 0.9045, 0.6684, 0.6085], ["O", 0.1185, 0.3799, 0.2402], ["O", 0.6744, 0.5419, 0.9232], ["O", 0.4727, 0.52, 0.9623], ["Ge", 0.9377, 0.9402, 0.5978], ["O", 0.0574, 0.9812, 0.9054], ["O", 0.0517, 0.3313, 0.931], ["Al", 0.3749, 0.4169, 0.0094], ["O", 0.5495, 0.7471, 0.9669], ["O", 0.815, 0.3688, 0.9487], ["Al", 0.1535, 0.2486, 0.298], ["Al", 0.8462, 0.3976, 0.3903], ["O", 0.6327, 0.9637, 0.0799], ["O", 0.161, 0.8033, 0.7731], ["Al", 0.7154, 0.8252, 0.424], ["O", 0.3188, 0.091, 0.4646], ["O", 0.7296, 0.7328, 0.7781], ["Al", 0.8299, 0.215, 0.2058], ["Al", 0.0902, 0.4467, 0.3809], ["O", 0.9243, 0.587, 0.9851], ["O", 0.1604, 0.6624, 0.5914], ["O", 0.4476, 0.6926, 0.5534], ["Al", 0.5884, 0.7802, 0.8316], ["O", 0.446, 0.6203, 0.3204], ["Al", 0.3471, 0.9663, 0.5189], ["O", 0.2, 0.5331, 0.3503], ["Ge", 0.3921, 0.158, 0.364], ["O", 0.6956, 0.4071, 0.4028], ["O", 0.8467, 0.7486, 0.3959], ["O", 0.629, 0.724, 0.3712], ["O", 0.0092, 0.9129, 0.32], ["O", 0.2761, 0.4064, 0.9136], ["Al", 0.601, 0.3071, 0.3291], ["O", 0.9756, 0.9767, 0.1043], ["Al", 0.5743, 0.681, 0.2469], ["O", 0.8942, 0.1851, 0.0683], ["O", 0.5061, 0.3747, 0.2615], ["O", 0.0255, 0.0389, 0.6607], ["Al", 0.1866, 0.4989, 0.1817], ["Al", 0.7309, 0.0783, 0.3494], ["Al", 0.5132, 0.8325, 0.6008], ["O", 0.7154, 0.5618, 0.5942], ["Al", 0.9841, 0.6359, 0.8625], ["O", 0.6578, 0.1577, 0.9562], ["Ge", 0.9565, 0.7794, 0.2973], ["Al", 0.8066, 0.8636, 0.8187], ["O", 0.4452, 0.9767, 0.6268], ["O", 0.0436, 0.7019, 0.3836], ["O", 0.8257, 0.9333, 0.697], ["O", 0.4648, 0.1147, 0.8457], ["O", 0.9344, 0.1548, 0.8691], ["O", 0.9366, 0.7807, 0.831], ["O", 0.8634, 0.091, 0.2781], ["O", 0.4948, 0.4525, 0.5482], ["O", 0.715, 0.1248, 0.4874], ["O", 0.093, 0.1254, 0.2541], ["O", 0.2973, 0.2386, 0.3005], ["O", 0.5474, 0.56, 0.1542], ["O", 0.5044, 0.2429, 0.4277], ["O", 0.2714, 0.7643, 0.3917], ["Al", 0.6421, 0.4567, 0.5355], ["O", 0.6579, 0.9109, 0.8536], ["Ge", 0.5333, 0.2255, 0.9156], ["Ge", 0.5578, 0.4748, 0.8487], ["Ge", 0.9598, 0.1588, 0.7237], ["O", 0.3084, 0.5206, 0.678], ["O", 0.0898, 0.4605, 0.5762], ["Ge", 0.9256, 0.2804, 0.9606], ["Ge", 0.9955, 0.0258, 0.236], ["O", 0.4987, 0.7926, 0.7328], ["O", 0.8676, 0.5525, 0.7909], ["O", 0.6345, 0.0796, 0.6888], ["O", 0.475, 0.0573, 0.2913], ["O", 0.0289, 0.8316, 0.5671], ["O", 0.1143, 0.5136, 0.0528], ["O", 0.6913, 0.198, 0.2693], ["O", 0.0313, 0.2728, 0.6836], ["O", 0.4569, 0.2945, 0.0189], ["Al", 0.5861, 0.6142, 0.0301], ["Al", 0.1813, 0.6764, 0.3326], ["O", 0.0879, 0.3056, 0.4274], ["O", 0.2495, 0.8968, 0.588], ["Ge", 0.0683, 0.8411, 0.8806], ["O", 0.8747, 0.3236, 0.5144], ["Al", 0.8183, 0.5096, 0.925], ["O", 0.841, 0.9586, 0.4968], ["Al", 0.9366, 0.6513, 0.4701], ["Al", 0.0207, 0.3317, 0.5585], ["Al", 0.5236, 0.9254, 0.3191], ["Al", 0.0443, 0.6477, 0.0844], ["O", 0.0996, 0.5419, 0.8066], ["O", 0.508, 0.8214, 0.2125], ["O", 0.6519, 0.8717, 0.5556], ["O", 0.8256, 0.9734, 0.9356], ["O", 0.6695, 0.709, 0.1231], ["Al", 0.9454, 0.0448, 0.985], ["Ge", 0.6818, 0.0145, 0.9593], ["O", 0.3295, 0.4718, 0.1444], ["Al", 0.4365, 0.5708, 0.6347], ["Al", 0.1406, 0.4436, 0.9231], ["O", 0.9401, 0.721, 0.169]]}, "run_times": ["r²SCAN and HSE06 on the channel's crystal in our DFT code (8 atoms): 44 s on 16 vCPUs (Intel Xeon).", "melt and quench of the insulator on the channel with PET-MAD, 10 runs (255 atoms): 673 to 1,696 s each on 16 vCPUs (AMD EPYC, Intel Xeon).", "r²SCAN relaxation of the stack in our DFT code, 10 runs (255 atoms): 208 to 568 s each on 16 vCPUs (AMD EPYC, Intel Xeon).", "melt, quench and vibrations of the glass with PET-MAD, on its energy's gradient, 6 runs (122 atoms): 2,805 to 4,140 s each on 4 vCPUs (AMD EPYC, Intel Xeon).", "r²SCAN relaxation of the glass in our DFT code, 6 runs (122 atoms): 153 to 290 s each on 16 vCPUs (AMD EPYC, Intel Xeon).", "levels of the glass in our DFT code, once with HSE06 and twice with dielectric-dependent PBE0, 6 runs (122 atoms): 245 to 768 s each on 16 vCPUs (AMD EPYC, Intel Xeon)."]}